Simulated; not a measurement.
{"formula": "La2EuS4", "space_group": "I-42d", "property": "effective masses", "method": {"name": "r²SCAN without spin–orbit coupling or phonons, as the bare bands' conductivity masses, averaged over each edge's carriers at 300 K", "program": "The DFT code and BoltzTraP2 26.3.1", "known_error": "We have no test on magnets or on bands as narrow as its holes', whose masses depend strongly on the functional, and whose real carriers often hop as small polarons."}, "notes": ["A carrier's mass is the harmonic mean over directions.", "The distance to the next band is the least at one k-point, among the states within 0.1 eV of the edge.", "A density-of-states mass is that of one band with both spins which would hold as many carriers.", "Spin–orbit coupling on its heavy atoms can change the masses markedly.", "Spin–orbit coupling splits a degenerate valence top, and can make the holes' density-of-states mass lighter.", "The moments are held in their order, which a real crystal may have lost at 300 K. Another order, even of nearly the same energy, can halve or double a heavy mass.", "Values are capped at 50 mₑ. A heavier mass is only rough, and the interpolation's noise can make it far too light.", "r²SCAN puts europium's filled 4f states too high, so the holes here may be theirs where a real crystal's aren't.", "Coordinates of k are in the reciprocal axes of the conventional cell.", "The remaining notes are on the crystal's structure and ground state.", "r²SCAN can make the volume of a compound of divalent Eu 5% too small.", "r²SCAN puts europium's filled 4f states too high, so the real gap may be much wider than r²SCAN's.", "r²SCAN can choose the wrong magnetic order, or give one to a crystal that really has none."], "caution": "Some of these results are doubtful; see the notes after them.", "structure": {"cell": {"a": 8.772, "c": 8.726}, "sites": [["La", "8d", 0.3705, 0.25, 0.125], ["Eu", "4a", 0, 0, 0], ["S", "16e", 0.0737, 0.1763, 0.304]], "relaxed_in": "r²SCAN", "starting_structure": "a calculated one from the Alexandria database"}, "values": {"electron_mass_mₑ": 0.58, "electron_masses_by_direction_mₑ": {"in the ab plane": 0.48, "along c": 1.0}, "electron_density_of_states_mass_mₑ": 0.37, "effective_density_of_conduction_states_at_300_K_per_cm3": 5.6e+18, "conduction_bottom_at": "Γ", "distance_to_the_next_conduction_band_of_its_spin_eV": 0.1, "distance_to_the_conduction_bottom_of_the_other_spin_eV": 0.11, "hole_mass_mₑ": "over 50", "hole_masses_by_direction_mₑ": {"in the ab plane": "over 50", "along c": "over 50"}, "hole_density_of_states_mass_mₑ": 20, "effective_density_of_valence_states_at_300_K_per_cm3": 2.2e+21, "valence_top_at": "zone-boundary point k = (1, 0, 0)", "distance_to_the_next_valence_band_of_its_spin_eV": 0.0, "distance_to_the_valence_top_of_the_other_spin_eV": 2.13}, "ground_state": {"method": "r²SCAN", "program": "dft", "energy_above_hull_meV_per_atom": 0, "magnetic_order": "ferromagnetic", "kind_of_order_is_decided_in_this_method": false}, "notes_on_the_results": {"notes": ["Holes, whose edge lies at the zone-boundary point k = (1, 0, 0): 57 mₑ in the ab plane and 54 along c, with a harmonic mean of 56. Their density-of-states mass, that of one band with both spins which would hold as many carriers as all their valleys do, is 19.7 mₑ. Two bands of one spin meet at the edge, to within 5 meV. The other spin's edge lies about 2.13 eV lower.", "The gap of these bands, 0.38 eV, is well under HSE06's, 1.78, so their edges may be other states than the real ones, or have other shapes.", "The remaining notes are on the crystal's structure and ground state.", "Learned potentials relaxed some other structures of this formula and put them higher, and DFT didn't calculate them, so one may still be lower.", "The magnetic order is undecided, since the lowest states are too close to rank with confidence.", "The gap depends on the order: in r²SCAN and on the same k-points, another state, with opposed spins and no net moment, has a gap that is 0.10 eV wider."]}, "run_times": {"this_property": ["r²SCAN single point with band energies, 6 runs (14 atoms, 6×6×6 k-mesh, spin-polarised): from 26 s (bands at 3 k-points) to 2.5 min (bands at 320 k-points) on 16 vCPUs (Intel Xeon), summing to 6.5 min.", "BoltzTraP2, band interpolation and Boltzmann transport (14 atoms, 24 bands, 115 irreducible k-points): 20 s on 4 vCPUs (AMD EPYC).", "Together these used 1.8 vCPU-hours."]}}